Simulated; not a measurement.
{"formula": "DyPt2Si", "space_group": "Pnma", "property": "relaxed structure and formation energy", "method": {"name": "r²SCAN", "program": "our DFT code", "known_error": "On compounds of trivalent lanthanides with 4f in the core in our tests, it missed measured volumes by 1.5% and five formation enthalpies by 0.1 eV per atom on average. Its competing phases and elements may have used one too. Put on one zero, their energies agreed within 0.13 meV per atom in nine of ten, but about one magnetic run in fifty ended in another state."}, "notes": ["A learned potential took the relaxation's first steps, and DFT finished it. No distortion of lower symmetry was looked for, except any that an order of spins or orbitals brings, so the crystal may be unstable against one.", "The values with spin–orbit coupling rest on a further run, with no atom moved. All the others leave it out. In our tests on six compounds, our DFT code and VASP differed by 0.01 eV per atom on average in the coupling's effect on the formation energy. The coupling's change in the states at the Fermi level is from a coarse mesh of k-points, which in our tests left it up to 0.06 per eV per atom off.", "The hull is built from a list of measured and predicted phases of these elements, in the same method. Most of those were relaxed by a learned potential and then loosely by DFT, which in a few left the potential's cell as it was.", "The states at the Fermi level are averaged over about 0.1 eV.", "The formation energy is relative to hcp Dy (taken without spin, though weak 5d moments would lower it by about 20 meV per atom), fcc Pt and diamond Si.", "Our list of phases has no other structure of this formula, so none was compared.", "Dy is calculated as trivalent, with its 4f electrons held in the core, so their moment and levels are left out. Its PAW file is pslibrary's, regenerated with an added f projector that was set by agreement with VASP.", "Holding 4f in the core leaves false steps in formation energy from one lanthanide to the next. The energy above the hull mostly cancels these steps. A frozen 4f shell overstates the lanthanides' contraction. In our r²SCAN tests against measured cells, insulators' volumes were typically 2% too large with Pr or Nd and 1 to 2% too small with Dy to Tm, against 0.5% too large with Y, La or Lu.", "Its values with spin–orbit coupling are our DFT code's without it, plus the changes that VASP finds in r²SCAN, since our DFT code can't add it with our PAW files that hold 4f electrons in the core."], "values": {"formation_energy_eV_per_atom": -1.266, "energy_above_hull_meV_per_atom": 0, "band_gap_eV": 0.0, "states_at_fermi_level_per_eV_per_atom": 0.36, "unenhanced_sommerfeld_coefficient_mJ_per_K2_per_mol_of_atoms": 0.85, "density_g_per_cm3": 13.89, "volume_Å3_per_atom": 17.36, "magnetic_order_without_4f_moments": "none", "formation_energy_with_spin_orbit_eV_per_atom": -1.233, "band_gap_with_spin_orbit_eV": 0.0, "states_at_fermi_level_with_spin_orbit_per_eV_per_atom": 0.36, "dimensions_of_bonding": 3, "is_polar": false, "nearest_neighbours_Å": {"Pt–Si": 2.47, "Dy–Si": 2.96}, "neighbours": {"Dy": "3 Si (2 at 2.96 and 1 at 2.98 Å) and 8 Pt at 2.97 to 3.13 Å", "Pt": "3 Si (1 at 2.47, 1 at 2.49 and 1 at 2.61 Å), 4 Pt (1 at 2.75, 1 at 2.91 and 2 at 3.02 Å) and 4 Dy at 2.97 to 3.13 Å", "Si": "6 Pt (2 at 2.47, 2 at 2.49 and 2 at 2.61 Å) and 3 Dy (2 at 2.96 and 1 at 2.98 Å)"}, "shortest_distances_of_other_pairs_Å": {"Dy–Dy": 3.8, "Si–Si": 3.85}, "lowest_mixture_of_other_formulas": [{"formula": "Dy3Pt7Si2", "space_group": "Cmmm", "share_of_atoms": 0.5, "formation_energy_eV_per_atom": -1.266, "structure_is_by_analogy": true}, {"formula": "Dy2Pt3Si2", "space_group": "Pbam", "share_of_atoms": 0.292, "formation_energy_eV_per_atom": -1.318, "structure_is_by_analogy": true}, {"formula": "DyPt2Si2", "space_group": "P4/nmm", "share_of_atoms": 0.208, "formation_energy_eV_per_atom": -1.173, "structure_is_from": "the Materials Project"}], "energy_above_that_mixture_meV_per_atom": -4}, "structure": {"cell": {"a": 7.288, "b": 6.917, "c": 5.509}, "sites": [["Dy", "4c", 0.0264, 0.25, 0.1378], ["Pt", "8d", 0.1808, 0.0509, 0.5908], ["Si", "4c", 0.3786, 0.25, 0.8627]], "relaxed_in": "r²SCAN", "before_relaxation": {"source": "a calculated one from the Materials Project", "space_group": "Pnma", "cell": {"a": 7.294, "b": 6.922, "c": 5.513}, "sites": [["Dy", "4c", 0.0264, 0.25, 0.1374], ["Pt", "8d", 0.1809, 0.0509, 0.591], ["Si", "4c", 0.3785, 0.25, 0.8634]]}}, "notes_on_the_results": {"notes": ["The relaxed crystal is itself among the listed phases, one from the Materials Project, and the Materials Project or the COD lists a sample in its space group.", "No lower state came from starting with parallel or opposed spins."]}, "run_times": {"relaxation_and_ground_state": ["Our DFT code, r²SCAN single point, 3 runs (16 atoms): from 17 s (128 k-points, light settings) to 22 s (36 k-points, spin-polarised) on 4 vCPUs (AMD EPYC), summing to 57 s.", "Our DFT code, r²SCAN single point, 9 runs: from 12 s (16 atoms, 120 k-points, spin-polarised, light settings) to 32 s (32 atoms, 64 k-points, spin-polarised, light settings) on 16 vCPUs (AMD EPYC), summing to 2.8 min.", "Our DFT code, r²SCAN relaxation (16 atoms, 160 k-points, 5 steps): 16 s on 16 vCPUs (AMD EPYC).", "Our DFT code, r²SCAN single point with band energies (16 atoms, 160 k-points, bands at 170 k-points): 22 s on 16 vCPUs (AMD EPYC)."]}}